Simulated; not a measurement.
{"formula": "V2Ru5P", "space_group": "Pbam", "property": "relaxed structure and formation energy", "method": {"name": "r²SCAN", "program": "dft", "known_error": "On alloys and other crystals with few anions or none in our tests, it missed measured formation enthalpies by 0.05 eV per atom and volumes by 1.5% on average. Its competing phases and elements may have used any of our builds. Put on one zero, their energies agreed within 0.13 meV per atom in nine of ten, but about one magnetic run in fifty ended in another state."}, "notes": ["A learned potential took the relaxation's first steps, and DFT finished it. No distortion of lower symmetry was looked for, except any that an order of spins or orbitals brings, so the crystal may be unstable against one.", "The hull is built from a list of measured and predicted phases of these elements, in the same method. Most of those were relaxed by a learned potential and then loosely by DFT, which in a few left the potential's cell as it was.", "In our tests the cohesive energies of 22 transition metals missed by 0.4 eV per atom on average, and a compound carries its elements' errors in proportion.", "The states at the Fermi level are averaged over about 0.1 eV.", "A label such as Ru1 counts that element's sites, in the structure's order.", "The formation energy is relative to bcc V, hcp Ru and black P (measured enthalpies usually start from red P or else from white P, which lies higher).", "Our list of phases has no other structure of this formula, so none was compared."], "structure": {"cell": {"a": 5.202, "b": 10.005, "c": 4.006}, "sites": [["V", "4g", 0.1429, 0.1415, 0], ["Ru", "2b", 0, 0, 0.5], ["Ru", "4g", 0.1692, 0.3941, 0], ["Ru", "4h", 0.1209, 0.7303, 0.5], ["P", "2d", 0, 0.5, 0.5]], "relaxed_in": "r²SCAN", "before_relaxation": {"source": "a guess, made by putting other elements into another crystal's structure, and relaxing or resizing it with learned potentials", "space_group": "Pbam", "cell": {"a": 5.227, "b": 9.968, "c": 4.019}, "sites": [["V", "4g", 0.136, 0.1423, 0], ["Ru", "2b", 0, 0, 0.5], ["Ru", "4g", 0.1678, 0.3941, 0], ["Ru", "4h", 0.1268, 0.7276, 0.5], ["P", "2d", 0, 0.5, 0.5]]}}, "values": {"formation_energy_eV_per_atom": -0.419, "energy_above_hull_meV_per_atom": 0, "cohesive_energy_eV_per_atom": 5.94, "band_gap_eV": 0.0, "states_at_fermi_level_per_eV_per_atom": 0.35, "unenhanced_sommerfeld_coefficient_mJ_per_K2_per_mol_of_atoms": 0.81, "density_g_per_cm3": 10.17, "volume_Å3_per_atom": 13.03, "magnetic_order": "none", "dimensions_of_bonding": 3, "is_polar": false, "nearest_neighbours_Å": {"Ru–P": 2.39, "V–Ru": 2.49}, "neighbours": {"V": "10 Ru at 2.49 to 2.76 Å and 1 V at 3.20 Å", "Ru1": "4 V at 2.56 Å, 2 P at 2.60 Å and 8 Ru (2 at 2.77, 4 at 2.84 and 2 at 3.03 Å)", "Ru2": "2 P at 2.43 Å, 4 V at 2.49 to 2.76 Å and 7 Ru at 2.75 to 2.84 Å", "Ru3": "1 P at 2.39 Å, 4 V (2 at 2.51 and 2 at 2.75 Å) and 8 Ru at 2.63 to 3.03 Å", "P": "8 Ru (2 at 2.39, 4 at 2.43 and 2 at 2.60 Å) [PRu₈ cube]"}, "lowest_mixture_of_other_formulas": [{"formula": "VRuP", "space_group": "Pnma", "share_of_atoms": 0.375, "formation_energy_eV_per_atom": -0.798, "structure_is_by_analogy": true}, {"formula": "V3Ru5", "space_group": "Pbam", "share_of_atoms": 0.333, "formation_energy_eV_per_atom": -0.29, "structure_is_by_analogy": true}, {"formula": "Ru", "share_of_atoms": 0.292}], "energy_above_that_mixture_meV_per_atom": -23}, "notes_on_the_results": {"notes": ["The relaxed crystal is itself among the listed phases, one built by analogy with a form of V₂Ru₅Ge.", "No lower state came from starting with parallel spins."]}, "run_times": {"relaxation_and_ground_state": ["The learned potential PET-OMat, first guess at the structure, which DFT may not use (16 atoms): 9 s on 4 vCPUs (AMD EPYC).", "r²SCAN single point, 2 runs (16 atoms): 16 s (168 k-points, light settings) and 19 s (48 k-points, spin-polarised) on 4 vCPUs (AMD EPYC).", "r²SCAN single point, 3 runs (16 atoms): from 9 s (168 k-points, spin-polarised, light settings) to 15 s (448 k-points) on 16 vCPUs (AMD EPYC), summing to 37 s.", "r²SCAN relaxation (16 atoms, 180 k-points, 7 steps): 15 s on 16 vCPUs (AMD EPYC).", "r²SCAN single point with band energies (16 atoms, 210 k-points, bands at 210 k-points): 19 s on 16 vCPUs (AMD EPYC).", "Together these used 22 vCPU-minutes."]}}